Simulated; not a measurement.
{"formula": "PuPt4Au", "space_group": "F-43m", "property": "orbital make-up of the electronic states", "method": {"name": "r²SCAN, with Löwdin's projections of the states", "program": "our DFT code", "known_error": "In our tests on 61 crystals, our DFT code and VASP agreed within 0.05 eV on a centre and 1 point on a share nine times in ten, but another choice of orbitals often changes a share by 10 to 60% of itself, and typically moves a centre by 0.1 eV, or by 0.3 for an early metal's d and 0.7 for a metal's p."}, "notes": ["Our DFT code projects the states on free atoms' orbitals, made orthogonal by Löwdin's method, and our own script averages over energy, so counts and shares are approximate.", "A shell's centre is the mean energy of the middle 80% of its filled states, over all its element's atoms, and its marks are the means around their 10% and 90% points. Its count includes its share of the bonds, so a formally empty shell has one too.", "Energies are from the Fermi level, and states are counted down to −12 eV, or −17 for Pu 6d. A shell may have gaps between its marks, so its centre is a mean and needn't be a level. Weight in a distant band can pull a mark far out, and the centre too.", "In reality the 5f states of Pu are much changed by spin–orbit coupling and by correlation, which are left out, so their figures are only a rough guide.", "Densities of states are of both spins, and are converged to about 5%, except beside narrow peaks and in dips. Those at the Fermi level are averaged over about 0.1 eV, so beside a steep edge they take in its tail.", "The rest of the states lies in shells that aren't named, such as most elements' outer s, or in no orbital, as between the atoms. Most metals' empty p shells aren't projected on, so their neighbours' counts and shares take in part of that weight.", "The d shell of Pu is wide enough to take in part of the neighbours' states, so its weight in the filled states and at the Fermi level can be too high.", "These states are calculated without spin–orbit coupling, which would split Au 5d and Pt 5d.", "The remaining notes are on the crystal's structure and ground state.", "A partly filled 5f shell has several states in r²SCAN, and a calculation can end in one that is up to 0.1 eV per atom above the lowest, with another gap and another ranking of the magnetic orders. In our tests, r²SCAN's volumes for metals with moments on plutonium ran from 6% too small to 10% too large.", "The ground state's moments on plutonium are the spins alone, without the orbital moments that spin–orbit coupling brings. The real moments on plutonium, and their order, may be quite different, and in many such metals they vanish.", "DFT can miss strong correlation in the 5f bands of plutonium, so the real states at the Fermi level may be quite different.", "r²SCAN can give a metal moments that are too large, or that the real one lacks, and can choose the wrong order."], "caution": "The crystal's structure or ground state is in some doubt; see the notes after the results.", "structure": {"cell": {"a": 7.545}, "sites": [["Pu", "4a", 0, 0, 0], ["Pt", "16e", 0.6245, 0.6245, 0.6245], ["Au", "4c", 0.25, 0.25, 0.25]], "relaxed_in": "r²SCAN", "starting_structure": "a calculated one from the Alexandria database"}, "values": {"filled_shells": {"Pu 6d": {"electrons_per_atom": 2.8, "centre_eV": -3.48, "lower_mark_eV": -6.3, "upper_mark_eV": -0.7}, "Pu 5f": {"electrons_per_atom": 5.1, "centre_eV": -1.69, "lower_mark_eV": -2.8, "upper_mark_eV": -0.6}, "Pt 5d": {"electrons_per_atom": 8.9, "centre_eV": -3.31, "lower_mark_eV": -5.8, "upper_mark_eV": -1.1}, "Au 5d": {"electrons_per_atom": 9.7, "centre_eV": -3.86, "lower_mark_eV": -5.3, "upper_mark_eV": -1.9}}, "states_at_the_fermi_level_per_eV_per_atom": 0.78, "mean_states_per_eV_per_atom_in_ranges_from_the_fermi_level": {"−1.5 to 0 eV": 1.09, "−0.3 to 0 eV": 0.49, "0 to 0.3 eV": 1.5, "0 to 1.5 eV": 0.62}, "shares_at_the_fermi_level_percent": {"Pu 5f": 63, "Pt 5d": 25, "Pu 6d": 3, "Au 5d": 2, "the rest": 7}, "states_at_the_fermi_level_per_eV_per_atom_of_its_element": {"Pu 6d": 0.14, "Pu 5f": 2.94, "Pt 5d": 0.3, "Au 5d": 0.078}}, "ground_state": {"method": "r²SCAN", "program": "our DFT code", "energy_above_hull_meV_per_atom": 0, "magnetic_order": "ferromagnetic", "kind_of_order_is_decided_in_this_method": false}, "notes_on_the_results": {"notes": ["Within 1.5 eV of the Fermi level the density of states, per eV and atom and averaged over about 0.1 eV, is highest (2.06) at the lower end of that range. Within 1.5 eV of the Fermi level it is lowest (0.31) at +1.00 eV.", "The remaining notes are on the crystal's structure and ground state.", "A distortion to a lower symmetry shifts atoms by up to 0.06 Å, which is averaged out in the structure that is given.", "Spin–orbit coupling takes the ground state's density of states at the Fermi level from 0.78 to 0.52 per eV per atom. So large a change may come from a sharp peak, and is then unreliable."]}, "run_times": {"this_property": ["Our DFT code, r²SCAN single point with density of states, 2 runs (12 atoms, 15×15×15 k-mesh for the density of states, spin-polarised): 9.0 min (8×8×8 k-mesh) and 11 min (12×12×12 k-mesh) on 16 vCPUs (Intel Xeon)."]}}